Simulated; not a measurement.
{"formula": "La2CdGeO6", "space_group": "R-3", "property": "spin–orbit splittings at the band edges", "method": {"name": "r²SCAN with spin–orbit coupling", "program": "dft", "known_error": "In our tests on 11 semiconductors with no atom heavier than tellurium, r²SCAN's split-off energies were typically 5% under the measured ones (in Carrier and Wei, arXiv:cond-mat/0403409), while its gaps are usually too narrow, and its spin splittings have had only one test against measurement (Sakano et al., arXiv:1205.3005)."}, "notes": ["The bands, and so the gap, were made self-consistent with spin–orbit coupling, with no atom moved.", "The crystal has an inversion, which with time reversal keeps every level twofold, so no band's spins are split.", "Coordinates of k are in the reciprocal axes of the conventional cell.", "The remaining notes are on the crystal's structure and ground state.", "The gap in r²SCAN is typically 20 to 30% too narrow, by our tests."], "structure": {"cell": {"a": 5.781, "c": 13.502}, "sites": [["La", "6c", 0, 0, 0.2563], ["Cd", "3a", 0, 0, 0], ["Ge", "3b", 0, 0, 0.5], ["O", "18f", 0.04, 0.4304, 0.2476]], "relaxed_in": "r²SCAN", "starting_structure": "a calculated one from the Alexandria database"}, "values": {"r²SCAN_gap_without_the_coupling_eV": 3.76, "r²SCAN_gap_with_the_coupling_eV": 3.76, "valence_top_at": "near k = (0.21, 0.4, 0.94)", "conduction_bottom_at": "Γ", "valence_spin_splitting_meV": 0, "valence_spin_splitting_coefficient_α_eV_Å": 0, "conduction_spin_splitting_meV": 0, "conduction_spin_splitting_coefficient_α_eV_Å": 0}, "ground_state": {"method": "r²SCAN", "program": "dft", "energy_above_hull_meV_per_atom": 52, "magnetic_order": "none"}, "notes_on_the_results": {"notes": ["Without the coupling, neither edge is a threefold level that lies clear of the other bands, so no split-off energy is given."]}, "run_times": {"this_property": ["r²SCAN+SOC single point with band energies (10 atoms, 4×4×4 k-mesh, with a search for the band edges over many further k-points): 5 s on 16 vCPUs (Intel Xeon)."]}}